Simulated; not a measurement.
{"formula": "Cs4Au6S5", "space_group": "P31m", "property": "band gap under pressure", "method": {"name": "r²SCAN+rVV10, from cells of slightly less and more volume with the shape and atoms relaxed, at 0 K", "program": "dft", "known_error": "In our tests of r²SCAN on nine mostly stiff crystals without moments, the gap's dE/d ln V was on average 1.0 eV from the measured one and its dE/dP 7 meV per GPa, though a soft crystal's error per GPa can be many times that."}, "notes": ["The slopes leave out spin–orbit coupling, which can change them.", "The remaining notes are on the crystal's structure and ground state.", "The gap in r²SCAN+rVV10 is typically 20 to 30% too narrow, by our tests.", "With spin–orbit coupling a gap in r²SCAN+rVV10 is usually too narrow, so it needn't be nearer the real one than the gap without."], "caution": "Some of these results are doubtful; see the notes after them.", "values": {"gap_slope_with_pressure_meV_per_GPa": -35.8, "gap_slope_with_log_volume_eV": 0.6, "least_direct_gap_slope_with_log_volume_eV": 0.48, "hydrostatic_bulk_modulus_GPa": 16.9}, "structure": {"cell": {"a": 10.245, "c": 5.195}, "sites": [["Cs", "1a", 0, 0, 0], ["Cs", "3c", 0.3987, 0, 0.2852], ["Au", "6d", 0.1703, 0.7166, 0.7622], ["S", "2b", "1/3", "2/3", 0.9953], ["S", "3c", 0.7509, 0, 0.5215]], "relaxed_in": "r²SCAN+rVV10", "starting_structure": "a measured one from the Crystallography Open Database"}, "ground_state": {"method": "r²SCAN+rVV10", "program": "dft", "energy_above_hull_meV_per_atom": 0, "band_gap_eV": 2.48, "band_gap_with_spin_orbit_eV": 2.38, "magnetic_order": "none"}, "notes_on_the_results": {"notes": ["With 2% less and more volume (steps of 0.02 in ln V), and the shape and atoms relaxed, the pressure changes by +0.36 and −0.32 GPa, which is a bulk modulus of 16.9 GPa. Each 1% of volume changes a by 0.19% and c by 0.62%.", "The r²SCAN+rVV10 gap changes by −13 meV when squeezed and by +11 meV when stretched, so dE/d ln V is 0.60 eV and dE/dP is −35.8 meV per GPa.", "The least direct gap changes by −10 meV when squeezed and by +10 meV when stretched, so its dE/d ln V is 0.48 eV and its dE/dP is −28.5 meV per GPa.", "A slope of under 1 eV in the volume is within the method's error, so even its sign is unsure."]}, "run_times": {"this_property": ["r²SCAN+rVV10 relaxation in a fixed cell, 7 runs (15 atoms, 112 k-points): from 17 s (2 steps) to 35 s (5 steps) on 16 vCPUs (AMD EPYC), summing to 3.0 min.", "r²SCAN+rVV10 single point with band energies, 3 runs (15 atoms, 24 k-points, bands at 31 k-points): 12 to 16 s each on 16 vCPUs (AMD EPYC), summing to 43 s.", "Together these used 59 vCPU-minutes."]}}